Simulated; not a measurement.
{"formula": "Sc3SiN2", "space_group": "P6_3/mmc", "property": "electric field gradients and quadrupole couplings", "method": {"name": "r²SCAN", "program": "dft", "known_error": "In our tests on 74 crystals, 83 quadrupole couplings of various elements lay typically 10% from the measured ones, and within 25% four times in five, though small ones can be far off."}, "notes": ["The gradients are for atoms at rest. Vzz is the tensor's principal value of largest size. A coupling is the size of eQVzz/h, for the isotope's tabulated quadrupole moment Q (Stone, IAEA, INDC(NDS)-0833, 2021). A site's number counts its element's sites in the structure's order."], "caution": "Some of these results are doubtful; see the notes after them.", "structure": {"cell": {"a": 3.205, "c": 18.605}, "sites": [["Sc", "2a", 0, 0, 0], ["Sc", "4f", "1/3", "2/3", 0.1347], ["Si", "2b", 0, 0, 0.25], ["N", "4f", "1/3", "2/3", 0.5714]], "relaxed_in": "r²SCAN", "starting_structure": "a calculated one from the Open Quantum Materials Database"}, "values": {"sites": {"Sc1": {"Vzz_1e21_V_per_m2": -0.13, "asymmetry": 0.0, "Vzz_axis": "along c", "isotope": "45Sc", "quadrupole_coupling_size_MHz": 0.718, "highest_NQR_line_MHz": 0.154}, "Sc2": {"Vzz_1e21_V_per_m2": 0.28, "asymmetry": 0.0, "Vzz_axis": "along c", "isotope": "45Sc", "quadrupole_coupling_size_MHz": 1.48, "highest_NQR_line_MHz": 0.317}, "Si": {"Vzz_1e21_V_per_m2": -9.4, "asymmetry": 0.0}, "N": {"Vzz_1e21_V_per_m2": 0.32, "asymmetry": 0.0, "isotope": "14N", "quadrupole_coupling_size_MHz": 0.159, "highest_NQR_line_MHz": 0.119}}}, "ground_state": {"method": "r²SCAN", "program": "dft", "energy_above_hull_meV_per_atom": 98, "magnetic_order": "none"}, "notes_on_the_results": {"notes": ["At Si and N, a coarser mesh of k-points may change the gradient by up to a quarter, or by 0.04 × 10²¹ V/m² where it is small."]}, "run_times": {"this_property": ["r²SCAN single point with electric field gradients (12 atoms, 1,600 k-points): 9 s on 16 vCPUs (AMD EPYC).", "r²SCAN single point with electric field gradients (12 atoms, 675 k-points): 11 s on 4 vCPUs (AMD EPYC).", "Together these used 3.1 vCPU-minutes."]}}